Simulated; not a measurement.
{"formula": "Fe2B7", "space_group": "Pbam", "property": "optical response and colour of a metal", "method": {"name": "r²SCAN", "program": "dft", "known_error": "In our tests on 21 metals, its reflectance near 633 nm missed the measured one by 4 percentage points in the median, but by 19 to 28 in copper, TiN and AuAl₂, and in an earlier test by 38 in VN."}, "notes": ["The spectrum is that of independent particles, without local fields or spin–orbit coupling. The free electrons' damping isn't calculated, but taken as 0.1 eV. The transitions between bands are smeared by 0.1 eV, and their lifetimes, which would smooth peaks and dips, are left out.", "A reflectance is a flat surface's at normal incidence, and the colour is that of its mirror reflection in daylight. They and ε are means over polarisations. The film is free-standing and has that mean ε, and the sunlight is AM1.5G. The sphere is far smaller than the wavelength, and a value for a range is a mean over photon energy.", "These are the figures of the magnetic order that is given, and can change much with that order. The plasma energy and colour can be far off if the moments are false.", "The lowest plasmon is taken as the first energy at which ε₁ rises through zero with an ε₂ under 2, or under 5 if that zero is sharp.", "The remaining notes are on the crystal's structure and ground state.", "The measured crystal that matches it was made under high pressure, and may be only metastable at normal pressure.", "r²SCAN puts the magnetic metals Cr, Fe and Co too low in energy beside many of their compounds, so one that has been made can seem unstable, most of all where that element is among its competing phases.", "r²SCAN can give a metal moments that are too large, or that the real one lacks, and can choose the wrong order."], "caution": "The crystal's structure or ground state is in some doubt; see the notes after the results.", "values": {"unscreened_plasma_energy_of_free_electrons_eV": 1.43, "least_unscreened_plasma_energy_over_polarisations_eV": 1.0, "polarisation_of_plasmon_and_onset": "along c", "lowest_plasmon_eV": null, "interband_onset_eV": null, "reflectance_percent": {"450 nm": 43, "550 nm": 47, "633 nm": 48, "650 nm": 47}, "permittivity_at_633_nm": {"ε1": 7.7, "ε2": 19}, "interband_ε2": {"0.5 eV": 43, "0.75 eV": 31, "1 eV": 27, "1.25 eV": 23, "1.5 eV": 21, "2 eV": 18, "3 eV": 12, "5 eV": 9.9}, "colour_CIELAB": {"L*": 74, "a*": -1, "b*": 4, "C*": 4}, "sunlight_absorbed_by_an_opaque_piece_percent": 51, "daylight_through_a_10_nm_film_percent": 26, "width_of_hyperbolic_range_eV": 0.0, "absorption_of_a_small_sphere_in_water_um2_per_um3": {"400 to 700 nm": 13, "700 to 1350 nm": 4.8}, "mean_interband_ε2_from_800_to_2500_nm": 28}, "structure": {"cell": {"a": 10.579, "b": 16.985, "c": 2.867}, "sites": [["Fe", "4g", 0.0319, 0.2216, 0], ["Fe", "4g", 0.11, 0.9667, 0], ["Fe", "4h", 0.1784, 0.6215, 0.5], ["Fe", "4h", 0.2336, 0.3843, 0.5], ["B", "4g", 0.0573, 0.5537, 0], ["B", "4g", 0.1004, 0.4451, 0], ["B", "4g", 0.1383, 0.838, 0], ["B", "4g", 0.1444, 0.7195, 0], ["B", "4g", 0.2078, 0.1792, 0], ["B", "4g", 0.2125, 0.2884, 0], ["B", "4g", 0.2116, 0.5223, 0], ["B", "4h", 0.0254, 0.3992, 0.5], ["B", "4h", 0.0375, 0.0478, 0.5], ["B", "4h", 0.0445, 0.7008, 0.5], ["B", "4h", 0.0533, 0.8685, 0.5], ["B", "4h", 0.1082, 0.302, 0.5], ["B", "4h", 0.124, 0.1404, 0.5], ["B", "4h", 0.194, 0.0367, 0.5]], "relaxed_in": "r²SCAN", "starting_structure": "a measured one from the Crystallography Open Database"}, "ground_state": {"method": "r²SCAN", "program": "dft", "energy_above_hull_meV_per_atom": 15, "magnetic_order": "antiferromagnetic", "kind_of_order_is_decided_in_this_method": false}, "notes_on_the_results": {"notes": ["The free electrons' plasma energy is 1.43 eV (1.6 along a, 1.0 along b and 1.6 along c). The plasmon is given for light polarised along c, where the crystal conducts best. That polarisation's ε₁ first rises through zero at 0.33 eV, but with an ε₂ of 49 that is too damped to count as a plasmon. That polarisation has no plasmon up to 24 eV.", "For light polarised along c, the ε₂ of the transitions between bands is already over 1 at 0.3 eV, the lowest energy that is looked at, so no onset is given.", "At 633 nm, depending on the polarisation, it reflects 49% along a, 50% along b and 43% along c, a contrast of 7 points.", "The absorption of a small sphere of it in water has no strong, clear peak between 0.5 and 5 eV, but rises to 34 μm² per μm³ by 5 eV. The sphere's plasmon needs ε₁ near −3.5 and a small ε₂.", "The remaining notes are on the crystal's structure and ground state.", "The magnetic order is undecided, since the lowest states are too close to rank with confidence.", "Against the structure on which the magnetic orders were first compared, the lowest one's relaxation shifts atoms by up to 0.10 Å."]}, "run_times": {"this_property": ["r²SCAN single point with independent-particle optics (72 atoms, 216 k-points, 274 empty bands, spin-polarised): 3.9 h on 32 vCPUs (AMD EPYC)."]}}